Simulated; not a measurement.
{"formula": "CuAl5Te8", "space_group": "C2", "property": "band gap under pressure", "method": {"name": "r²SCAN+rVV10, from cells of slightly less and more volume with the shape and atoms relaxed, at 0 K", "program": "dft", "known_error": "In our tests of r²SCAN on nine mostly stiff crystals without moments, the gap's dE/d ln V was on average 1.0 eV from the measured one and its dE/dP 7 meV per GPa, though a soft crystal's error per GPa can be many times that."}, "notes": ["The slopes leave out spin–orbit coupling, which can change them.", "The remaining notes are on the crystal's structure and ground state.", "r²SCAN+rVV10 puts Cu's and Ag's filled d levels too high, so such a compound's gap is typically 0.6 to 1.1 eV too narrow, and can close.", "With spin–orbit coupling a gap in r²SCAN+rVV10 is usually too narrow, so it needn't be nearer the real one than the gap without."], "values": {"gap_slope_with_pressure_meV_per_GPa": null, "gap_slope_with_log_volume_eV": null, "least_direct_gap_slope_with_log_volume_eV": -1.25, "hydrostatic_bulk_modulus_GPa": 37.9}, "structure": {"cell": {"a": 8.445, "b": 11.824, "c": 8.45, "beta": 89.91}, "sites": [["Cu", "2a", 0, 0, 0], ["Al", "2a", 0, 0.488, 0], ["Al", "2b", 0, 0.0107, 0.5], ["Al", "2b", 0, 0.499, 0.5], ["Al", "4c", 0.237, 0.2493, 0.7545], ["Te", "4c", 0.009, 0.6318, 0.7524], ["Te", "4c", 0.0194, 0.1299, 0.2441], ["Te", "4c", 0.243, 0.8686, 0.9879], ["Te", "4c", 0.2466, 0.8678, 0.5146]], "relaxed_in": "r²SCAN+rVV10", "starting_structure": "a guess, made by putting other elements into another crystal's structure, and relaxing or resizing it with learned potentials"}, "ground_state": {"method": "r²SCAN+rVV10", "program": "dft", "energy_above_hull_meV_per_atom": 0, "band_gap_eV": 1.18, "band_gap_with_spin_orbit_eV": 1.06, "magnetic_order": "none"}, "notes_on_the_results": {"notes": ["With 2% less and more volume (steps of 0.02 in ln V), and the shape and atoms relaxed, the pressure changes by +0.79 and −0.72 GPa, which is a bulk modulus of 37.9 GPa. Each 1% of volume changes a by 0.34%, b by 0.32% and c by 0.34%, and the angles too.", "The r²SCAN+rVV10 gap changes by −23 meV when squeezed and by −15 meV when stretched. Those make no single slope, as the bottom of the conduction bands moves to another k-point when stretched. The squeezed side alone gives a dE/d ln V of 1.13 eV and the stretched side −0.74, and neither counts as a result.", "The least direct gap changes by +22 meV when squeezed and by −28 meV when stretched, so its dE/d ln V is −1.25 eV and its dE/dP is 32.9 meV per GPa."]}, "run_times": {"this_property": ["r²SCAN+rVV10 relaxation in a fixed cell, 9 runs (14 atoms, 5×5×5 k-mesh): from 23 s (1 step) to 56 s (5 steps) on 16 vCPUs (AMD EPYC), summing to 5.2 min.", "r²SCAN+rVV10 single point with band energies, 3 runs (14 atoms, 24 k-points, bands at 32 k-points): 12 s each on 16 vCPUs (AMD EPYC), summing to 36 s.", "Together these used 92 vCPU-minutes."]}}